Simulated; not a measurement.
{"series": "Ions by the loss of Cl from MoOₙCl(OH), in the gas", "what_changes": "the number of O ligands, n", "about": "These values are gathered from the members' own records, and the series may have further members that aren't given here. A pair of members is compared in the methods that have both. The methods disagree on it if two put it in opposite orders, each by more than any stated margin, and it's otherwise too close to tell if one is within that margin. Signs are counted likewise. A percentage is null where the mean size is within the margin. Agreement between methods doesn't show that they're right.", "quantities": [{"quantity": "the threshold at 0 K of dissociative attachment, with the electron on what is lost, in eV", "methods_and_checks": ["A threshold is the least energy that an electron has to bring for the parts at rest, with no barrier or resonance calculated, and a negative one means that the step gives out energy. Single points in PySCF, in a triple-zeta basis with diffuse functions (quadruple zeta for CCSD(T)), on ωB97X-D3(BJ) structures, with a shared spin–orbit shift and, unless the value is vertical, zero-point energy. A member may never have been made. Each ion has the lowest form that any start reached. Other isomers weren't searched for, and may lie lower. Thresholds of attachment aren't checked against measurements."], "members": [{"member": "e⁻ + MoCl(OH) → Mo(OH) + Cl⁻", "ωB97M-V": 0.68, "PBE0-D3(BJ)": 0.68, "r²SCAN-D4": 0.66, "B2GP-PLYP-D3(BJ)": 0.77, "CCSD(T)": 0.71}, {"member": "e⁻ + MoOCl(OH) → MoO(OH) + Cl⁻", "ωB97M-V": 0.76, "PBE0-D3(BJ)": 0.78, "r²SCAN-D4": 0.79, "B2GP-PLYP-D3(BJ)": 0.84, "CCSD(T)": 0.75}, {"member": "e⁻ + MoO2Cl(OH) → MoO2(OH) + Cl⁻", "ωB97M-V": 0.59, "PBE0-D3(BJ)": 0.75, "r²SCAN-D4": 0.87, "B2GP-PLYP-D3(BJ)": 0.9, "CCSD(T)": 0.73}], "agreement": {"margin": 0.05, "all methods": {"on_each_member's_sign": {"agree": 3, "disagree": 0}, "on_each_pair's_order": {"agree": 0, "disagree": 2, "too_close_to_tell": 1}}, "PBE0-D3(BJ) against ωB97M-V": {"on_each_member's_sign": {"agree": 3, "disagree": 0}, "on_each_pair's_order": {"agree": 1, "disagree": 1, "too_close_to_tell": 1}, "mean_difference": 0.06, "mean_absolute_difference_as_percent_of_the_mean_size": 8.9, "mean_absolute_difference_in_changes_between_members_as_percent_of_their_mean_size": 94.1}, "r²SCAN-D4 against ωB97M-V": {"on_each_member's_sign": {"agree": 3, "disagree": 0}, "on_each_pair's_order": {"agree": 1, "disagree": 2}, "mean_difference": 0.0967, "mean_absolute_difference_as_percent_of_the_mean_size": 16.3, "mean_absolute_difference_in_changes_between_members_as_percent_of_their_mean_size": 176.5}, "B2GP-PLYP-D3(BJ) against ωB97M-V": {"on_each_member's_sign": {"agree": 3, "disagree": 0}, "on_each_pair's_order": {"agree": 1, "disagree": 2}, "mean_difference": 0.16, "mean_absolute_difference_as_percent_of_the_mean_size": 23.6, "mean_absolute_difference_in_changes_between_members_as_percent_of_their_mean_size": 135.3}, "CCSD(T) against ωB97M-V": {"on_each_member's_sign": {"agree": 3, "disagree": 0}, "on_each_pair's_order": {"agree": 0, "disagree": 0, "too_close_to_tell": 3}, "mean_difference": 0.0533, "mean_absolute_difference_as_percent_of_the_mean_size": 8.9, "mean_absolute_difference_in_changes_between_members_as_percent_of_their_mean_size": 88.2}}}, {"quantity": "the threshold at 0 K of dissociative ionisation, in eV", "methods_and_checks": ["A threshold is the least energy that an electron has to bring for the parts at rest, with no barrier or resonance calculated, and a negative one means that the step gives out energy. Single points in PySCF, in a triple-zeta basis with diffuse functions (quadruple zeta for CCSD(T)), on ωB97X-D3(BJ) structures, with a shared spin–orbit shift and, unless the value is vertical, zero-point energy. A member may never have been made. Each ion has the lowest form that any start reached. Other isomers weren't searched for, and may lie lower. The check that follows covers only the members that are marked as within it. On 16 measured thresholds of dissociative ionisation (of halomethanes, three hydrides and three carbonyls), ωB97M-V is off by a mean of 0.25 eV (2.1%), which passes the limit of 3% that was set beforehand, as do its trends."], "members": [{"member": "e⁻ + MoCl(OH) → Mo(OH)⁺ + Cl + 2 e⁻", "ωB97M-V": 11.66, "PBE0-D3(BJ)": 11.78, "r²SCAN-D4": 11.99, "B2GP-PLYP-D3(BJ)": 11.74, "CCSD(T)": 11.81}, {"member": "e⁻ + MoOCl(OH) → MoO(OH)⁺ + Cl + 2 e⁻", "ωB97M-V": 12.21, "PBE0-D3(BJ)": 12.27, "r²SCAN-D4": 12.43, "B2GP-PLYP-D3(BJ)": 12.21, "CCSD(T)": 12.27}, {"member": "e⁻ + MoO2Cl(OH) → MoO2(OH)⁺ + Cl + 2 e⁻", "ωB97M-V": 13.23, "PBE0-D3(BJ)": 13.26, "r²SCAN-D4": 13.31, "B2GP-PLYP-D3(BJ)": 13.11, "CCSD(T)": 13.17}], "agreement": {"margin": 0.05, "all methods": {"on_each_member's_sign": {"agree": 3, "disagree": 0}, "on_each_pair's_order": {"agree": 3, "disagree": 0}}, "PBE0-D3(BJ) against ωB97M-V": {"on_each_member's_sign": {"agree": 3, "disagree": 0}, "on_each_pair's_order": {"agree": 3, "disagree": 0}, "mean_difference": 0.07, "mean_absolute_difference_as_percent_of_the_mean_size": 0.6, "mean_absolute_difference_in_changes_between_members_as_percent_of_their_mean_size": 5.7}, "r²SCAN-D4 against ωB97M-V": {"on_each_member's_sign": {"agree": 3, "disagree": 0}, "on_each_pair's_order": {"agree": 3, "disagree": 0}, "mean_difference": 0.21, "mean_absolute_difference_as_percent_of_the_mean_size": 1.7, "mean_absolute_difference_in_changes_between_members_as_percent_of_their_mean_size": 15.9}, "B2GP-PLYP-D3(BJ) against ωB97M-V": {"on_each_member's_sign": {"agree": 3, "disagree": 0}, "on_each_pair's_order": {"agree": 3, "disagree": 0}, "mean_difference": -0.0133, "mean_absolute_difference_as_percent_of_the_mean_size": 0.5, "mean_absolute_difference_in_changes_between_members_as_percent_of_their_mean_size": 12.7}, "CCSD(T) against ωB97M-V": {"on_each_member's_sign": {"agree": 3, "disagree": 0}, "on_each_pair's_order": {"agree": 3, "disagree": 0}, "mean_difference": 0.05, "mean_absolute_difference_as_percent_of_the_mean_size": 0.7, "mean_absolute_difference_in_changes_between_members_as_percent_of_their_mean_size": 13.4}}}, {"quantity": "the threshold at 0 K of dissociative attachment, with the electron on what remains, in eV", "methods_and_checks": ["A threshold is the least energy that an electron has to bring for the parts at rest, with no barrier or resonance calculated, and a negative one means that the step gives out energy. Single points in PySCF, in a triple-zeta basis with diffuse functions (quadruple zeta for CCSD(T)), on ωB97X-D3(BJ) structures, with a shared spin–orbit shift and, unless the value is vertical, zero-point energy. A member may never have been made. Each ion has the lowest form that any start reached. Other isomers weren't searched for, and may lie lower. Thresholds of attachment aren't checked against measurements."], "members": [{"member": "e⁻ + MoCl(OH) → Mo(OH)⁻ + Cl", "ωB97M-V": 3.53, "PBE0-D3(BJ)": 3.7, "r²SCAN-D4": 3.75, "B2GP-PLYP-D3(BJ)": 3.64, "CCSD(T)": 3.43}, {"member": "e⁻ + MoOCl(OH) → MoO(OH)⁻ + Cl", "ωB97M-V": 3.28, "PBE0-D3(BJ)": 3.47, "r²SCAN-D4": 3.59, "B2GP-PLYP-D3(BJ)": 3.37, "CCSD(T)": 3.21}, {"member": "e⁻ + MoO2Cl(OH) → MoO2(OH)⁻ + Cl", "ωB97M-V": 2.2, "PBE0-D3(BJ)": 2.51, "r²SCAN-D4": 2.78, "B2GP-PLYP-D3(BJ)": 2.6, "CCSD(T)": 2.29}], "agreement": {"margin": 0.05, "all methods": {"on_each_member's_sign": {"agree": 3, "disagree": 0}, "on_each_pair's_order": {"agree": 3, "disagree": 0}}, "PBE0-D3(BJ) against ωB97M-V": {"on_each_member's_sign": {"agree": 3, "disagree": 0}, "on_each_pair's_order": {"agree": 3, "disagree": 0}, "mean_difference": 0.223, "mean_absolute_difference_as_percent_of_the_mean_size": 7.4, "mean_absolute_difference_in_changes_between_members_as_percent_of_their_mean_size": 10.5}, "r²SCAN-D4 against ωB97M-V": {"on_each_member's_sign": {"agree": 3, "disagree": 0}, "on_each_pair's_order": {"agree": 3, "disagree": 0}, "mean_difference": 0.37, "mean_absolute_difference_as_percent_of_the_mean_size": 12.3, "mean_absolute_difference_in_changes_between_members_as_percent_of_their_mean_size": 27.1}, "B2GP-PLYP-D3(BJ) against ωB97M-V": {"on_each_member's_sign": {"agree": 3, "disagree": 0}, "on_each_pair's_order": {"agree": 3, "disagree": 0}, "mean_difference": 0.2, "mean_absolute_difference_as_percent_of_the_mean_size": 6.7, "mean_absolute_difference_in_changes_between_members_as_percent_of_their_mean_size": 23.3}, "CCSD(T) against ωB97M-V": {"on_each_member's_sign": {"agree": 3, "disagree": 0}, "on_each_pair's_order": {"agree": 3, "disagree": 0}, "mean_difference": -0.0267, "mean_absolute_difference_as_percent_of_the_mean_size": 2.9, "mean_absolute_difference_in_changes_between_members_as_percent_of_their_mean_size": 14.3}}}]}